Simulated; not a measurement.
{"formula": "Ba2Ag2AsP", "space_group": "P-6m2", "property": "relaxed structure and formation energy", "method": {"name": "r²SCAN+rVV10", "program": "dft", "known_error": "On compounds with a large volume per atom in our tests, it missed measured formation enthalpies by 0.06 eV per atom and volumes by 1.7% on average. Its competing phases and elements may have used any of our builds. Put on one zero, their energies agreed within 0.13 meV per atom in nine of ten, but about one magnetic run in fifty ended in another state."}, "notes": ["A learned potential took the relaxation's first steps, and DFT finished it. No distortion of lower symmetry was looked for, except any that an order of spins or orbitals brings, so the crystal may be unstable against one.", "The hull is built from a list of measured and predicted phases of these elements, in the same method. Most of those were relaxed by a learned potential and then loosely by DFT, which in a few left the potential's cell as it was.", "In our tests the cohesive energies of 22 transition metals missed by 0.4 eV per atom on average, and a compound carries its elements' errors in proportion.", "A label such as Ag1 counts that element's sites, in the structure's order.", "The formation energy is relative to bcc Ba, fcc Ag, grey As and black P (measured enthalpies usually start from red P or else from white P, which lies higher).", "Our list of phases has no other structure of this formula, so none was compared."], "caution": "Some of these results are doubtful; see the notes after them.", "structure": {"cell": {"a": 4.548, "c": 8.881}, "sites": [["Ba", "2g", 0, 0, 0.2468], ["Ag", "1c", "1/3", "2/3", 0], ["Ag", "1f", "2/3", "1/3", 0.5], ["As", "1d", "1/3", "2/3", 0.5], ["P", "1e", "2/3", "1/3", 0]], "relaxed_in": "r²SCAN+rVV10", "before_relaxation": {"source": "a calculated one from the Open Quantum Materials Database", "space_group": "P-6m2", "cell": {"a": 4.599, "c": 9.053}, "sites": [["Ba", "2g", 0, 0, 0.2463], ["Ag", "1c", "1/3", "2/3", 0], ["Ag", "1f", "2/3", "1/3", 0.5], ["As", "1d", "1/3", "2/3", 0.5], ["P", "1e", "2/3", "1/3", 0]]}}, "values": {"formation_energy_eV_per_atom": -0.915, "energy_above_hull_meV_per_atom": 4, "cohesive_energy_eV_per_atom": 3.82, "band_gap_eV": 0.45, "gap_is_direct": false, "least_direct_gap_eV": 0.58, "density_g_per_cm3": 6.22, "volume_Å3_per_atom": 26.51, "magnetic_order": "none", "dimensions_of_bonding": 3, "is_polar": false, "nearest_neighbours_Å": {"Ag–As": 2.63, "Ag–P": 2.63, "Ba–P": 3.42}, "neighbours": {"Ba": "3 P at 3.42 Å, 6 Ag (3 at 3.42 and 3 at 3.46 Å) and 3 As at 3.46 Å [BaP₃As₃ octahedron, angles 82 to 97°]", "Ag1": "3 P at 2.63 Å [AgP₃ trigonal plane]", "Ag2": "3 As at 2.63 Å [AgAs₃ trigonal plane]", "As": "3 Ag at 2.63 Å and 6 Ba at 3.46 Å", "P": "3 Ag at 2.63 Å and 6 Ba at 3.42 Å"}, "lowest_mixture_of_other_formulas": [{"formula": "BaAgAs", "space_group": "P6_3/mmc", "share_of_atoms": 0.5, "formation_energy_eV_per_atom": -0.948, "structure_is_from": "the Materials Project"}, {"formula": "BaAgP", "space_group": "P6_3/mmc", "share_of_atoms": 0.5, "formation_energy_eV_per_atom": -0.892, "structure_is_from": "the Materials Project"}], "energy_above_that_mixture_meV_per_atom": 4}, "notes_on_the_results": {"notes": ["With a gap as narrow as this crystal's, r²SCAN+rVV10 can put the wrong valley lowest, as it does in Ge.", "Through its 3 As and 3 P, Ba shares faces with 2 Ba, edges with 6 Ba and 6 Ag, and corners with 12 Ba (Ba–P/As–Ba 135°) and 6 Ag. Through its 3 P, Ag1 shares edges with 6 Ba, and corners with 6 Ba and 6 Ag (Ag–P–Ag 120°). Through its 3 As, Ag2 shares edges with 6 Ba, and corners with 6 Ba and 6 Ag (Ag–As–Ag 120°).", "No moments survive from a start with parallel spins.", "The band gap is indirect, from Γ to M. The least direct gap lies at Γ.", "In r²SCAN+rVV10, a gap as narrow as this crystal's is often half the real one, or less."]}, "run_times": {"relaxation_and_ground_state": ["The learned potential PET-MAD, first guess at the structure, which DFT may not use (6 atoms): 21 s on 4 vCPUs (AMD EPYC).", "r²SCAN+rVV10 single point, 3 runs (6 atoms): from 10 s (384 k-points) to 13 s (320 k-points) on 4 vCPUs (AMD EPYC), summing to 35 s.", "r²SCAN+rVV10 relaxation (6 atoms, 196 k-points, 5 steps): 15 s on 4 vCPUs (AMD EPYC).", "r²SCAN+rVV10 single point with band energies, 2 runs (6 atoms, 196 k-points): 12 s (bands at 8 k-points) and 23 s (bands at 76 k-points) on 4 vCPUs (AMD EPYC).", "Together these used 7.1 vCPU-minutes."]}}